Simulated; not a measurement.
{"formula": "Fe7Ge4", "space_group": "Cmcm", "property": "relaxed structure and formation energy", "method": {"name": "r²SCAN", "program": "dft", "known_error": "On magnetic metals in our tests, it missed measured formation enthalpies by 0.08 eV per atom and volumes by 2% on average. Its competing phases and elements may have used any of our builds. Put on one zero, their energies agreed within 0.13 meV per atom in nine of ten, but about one magnetic run in fifty ended in another state."}, "notes": ["A learned potential took the relaxation's first steps, and DFT finished it. No distortion of lower symmetry was looked for, except any that an order of spins or orbitals brings, so the crystal may be unstable against one.", "The hull is built from a list of measured and predicted phases of these elements, in the same method. Most of those were relaxed by a learned potential and then loosely by DFT, which in a few left the potential's cell as it was.", "In our tests the cohesive energies of 22 transition metals missed by 0.4 eV per atom on average, and a compound carries its elements' errors in proportion.", "The states at the Fermi level are averaged over about 0.1 eV.", "A label such as Fe1 counts that element's sites, in the structure's order.", "The formation energy is relative to ferromagnetic bcc Fe and diamond Ge.", "r²SCAN puts the magnetic metals Cr, Fe and Co too low in energy beside many of their compounds, so one that has been made can seem unstable, most of all where that element is among its competing phases. In our tests, the formation energies of CoSb, Co₂P, Zr₂Co, HfCo₂, FeGe, FeSi and Cr₃Si lay about 0.1 to 0.2 eV per atom above measured ones, but those of Pt's alloys with Cr or Fe (CrPt₃, FePt, FePt₃ and Fe₃Pt) lay about as far below.", "r²SCAN can give a metal moments that are too large, or that the real one lacks, and can choose the wrong order."], "caution": "Some of these results are doubtful; see the notes after them.", "structure": {"cell": {"a": 8.165, "b": 13.901, "c": 4.994}, "sites": [["Fe", "4a", 0, 0, 0], ["Fe", "4b", 0, 0.5, 0], ["Fe", "4c", 0, 0.1629, 0.25], ["Fe", "8d", 0.25, 0.25, 0], ["Fe", "8g", 0.2315, 0.9115, 0.25], ["Ge", "4c", 0, 0.3404, 0.25], ["Ge", "4c", 0, 0.8046, 0.25], ["Ge", "8g", 0.2241, 0.5876, 0.25]], "relaxed_in": "r²SCAN", "before_relaxation": {"source": "a calculated one from the Alexandria database", "space_group": "P6_3/mmc", "cell": {"a": 8.037, "c": 4.956}, "sites": [["Fe", "2a", 0, 0, 0], ["Fe", "6g", 0.5, 0, 0], ["Fe", "6h", 0.1611, 0.3222, 0.25], ["Ge", "2c", "1/3", "2/3", 0.25], ["Ge", "6h", 0.8125, 0.625, 0.25]]}}, "values": {"formation_energy_eV_per_atom": 0.028, "energy_above_hull_meV_per_atom": 92, "cohesive_energy_eV_per_atom": 4.35, "band_gap_eV": 0.0, "states_at_fermi_level_per_eV_per_atom": 0.54, "unenhanced_sommerfeld_coefficient_mJ_per_K2_per_mol_of_atoms": 1.27, "density_g_per_cm3": 7.98, "volume_Å3_per_atom": 12.88, "magnetic_order": "ferrimagnetic", "kind_of_order_is_decided_in_this_method": false, "net_moment_μB_per_formula_unit": 12.54, "dimensions_of_bonding": 3, "is_polar": false, "nearest_neighbours_Å": {"Fe–Ge": 2.4, "Fe–Fe": 2.5}, "neighbours": {"Fe1": "8 Fe (2 at 2.50, 4 at 2.58 and 2 at 2.59 Å) and 6 Ge (4 at 2.85 and 2 at 2.99 Å)", "Fe2": "6 Fe (2 at 2.50 and 4 at 2.81 Å) and 6 Ge (4 at 2.53 and 2 at 2.55 Å)", "Fe3": "5 Ge (1 at 2.47, 2 at 2.48 and 2 at 2.54 Å) and 6 Fe (2 at 2.59 and 4 at 2.68 Å)", "Fe4": "6 Fe (2 at 2.50, 2 at 2.57 and 2 at 2.68 Å) and 6 Ge (2 at 2.51, 2 at 2.59 and 2 at 2.70 Å)", "Fe5": "5 Ge (2 at 2.40, 1 at 2.47 and 2 at 2.52 Å) and 6 Fe (2 at 2.57, 2 at 2.58 and 2 at 2.81 Å)", "Ge1": "9 Fe at 2.40 to 2.70 Å", "Ge2": "10 Fe (8 at 2.40 to 2.54 and 2 at 2.99 Å)", "Ge3": "10 Fe at 2.47 to 2.85 Å"}, "shortest_distances_of_other_pairs_Å": {"Ge–Ge": 3.21}, "lowest_mixture_of_other_formulas": [{"formula": "Fe3Ge", "space_group": "Pm-3m", "share_of_atoms": 0.849, "formation_energy_eV_per_atom": -0.075, "structure_is_from": "the Materials Project"}, {"formula": "Ge", "share_of_atoms": 0.151}], "energy_above_that_mixture_meV_per_atom": 92}, "notes_on_the_results": {"notes": ["The crystal's relaxation began in space group P6_3/mmc with 22 atoms in the primitive cell, and didn't keep that symmetry.", "Another structure of this formula, one from the Materials Project in space group P6_3/mmc, lies 1 meV per atom above the crystal, which counts as a tie, and has nearly the same volume.", "The magnetic order is undecided, since the lowest states are too close to rank with confidence.", "Against the structure on which the magnetic orders were first compared, the lowest one's relaxation shifts atoms by up to 0.14 Å."]}, "run_times": {"relaxation_and_ground_state": ["The learned potential PET-OMat, first guess at the structure, which DFT may not use (22 atoms): 8 s on 4 vCPUs (Intel Xeon).", "r²SCAN single point, 17 runs: from 26 s to 4.6 min (both of those: 22 atoms, 200 k-points, spin-polarised, light settings) on 4 vCPUs, summing to 33 min.", "r²SCAN single point, 4 runs (spin-polarised): from 10 s (22 atoms, 200 k-points, light settings) to 3.1 min (44 atoms, 180 k-points) on 16 vCPUs (AMD EPYC), summing to 7.0 min.", "r²SCAN single point (44 atoms, 144 k-points, spin-polarised, light settings): 6 s on one H100 GPU.", "r²SCAN relaxation, 4 runs (spin-polarised): from 58 s (22 atoms, 200 k-points, 6 steps) to 5.3 min (44 atoms, 72 k-points, 10 steps) on 16 vCPUs, summing to 13 min.", "r²SCAN relaxation, 2 runs (22 atoms, 200 k-points, spin-polarised): 3.2 min (8 steps) and 6.3 min (7 steps) on 4 vCPUs.", "r²SCAN single point with band energies (22 atoms, 360 k-points, bands at 141 k-points, spin-polarised): 5 s on one H100 GPU.", "Together these used 8.1 vCPU-hours and 11 s of an H100."]}}